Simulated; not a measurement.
{"step": "cyclo[C(CH3)(SiI2)CHCHCHCH]* → cyclo[C(CH3)(SiI)CHCHCHCH]* + I*", "face": "ScSi(010)", "about": "Part of a network of reactions for the thermal atomic layer deposition of ScSi on itself. The slab was cut from the crystal at rev-vdW-DF2's lattice (a = 3.975, b = 9.870, c = 3.658 Å), and is 7.6 Å thick, with its lowest 50% of atoms held and Sc and Si outermost. In rev-vdW-DF2 it had the lowest surface energy of 26 endings of 9 low-index faces that aren't polar, each in its smallest cell, at chemical potentials midway between those of the film's equilibria with its two neighbouring solids. In rev-vdW-DF2's tests of this slab with Cl, CO and an adatom, a finer k-mesh than the energies' moved an energy of adsorption by up to 0.01 eV (0.6%), a wider cell (where the site was the same) by 0.007 eV (0.3%), and more held layers by 0.02 eV (1.1%), where the percentages are of those energies' mean size. Its low work function can bring the program's warning of density in the vacuum, but 7.5 Å more vacuum moved the energies of HN(CH₃)₂, CH₃ and Br by at most 0.001 eV (0.1% of their binding).", "method": "Plane-wave PAW DFT in our DFT code. rev-vdW-DF2 made the structures and vibrations, from starts that learned potentials proposed, and r²SCAN+rVV10, optB88-vdW and RPBE are single points on those structures. optB88-vdW is close kin to rev-vdW-DF2, so their agreement shows little, and RPBE has no dispersion, so it binds large fragments too weakly. A star marks what is adsorbed. Each fragment is alone in its cell on a clean face, where a film that grows is crowded and rough. Energies are electronic, with no zero-point energy unless they say so. The slab is Sc32Si32, with its lowest 32 atoms held, in a cell of 1.16 nm² by 27.5 Å, with a dipole correction. Its k-mesh is 2×2 shifted for structures and 3×3 for energies, which are extrapolated from a Gaussian smearing of 0.2 eV. Each energy had a search for lower electronic states. rev-vdW-DF2's also tested for a magnet, and the other methods have spin only where it found one. Wavenumbers are with the slab held still, so by the reduced mass the stretch of a bond to one of its atoms is too low, by up to about half where that atom is much the lighter. Reactants and products are each at their lowest found, and apart, from runs that aren't among those timed here. Atoms count as bonded within 1.22 times the sum of their covalent radii plus 0.1 Å, and hollows of different stacking aren't told apart.", "search": "The learned potential PET-MAD began 18 scans and 40 guesses with the bonds half made, and refined the lowest, which it also tried at 24 other places. Another learned potential climbed from 32 copies of the lowest tops. DFT tried 4 of the lowest paths, and a lower one may exist. Moves between sites and conformers are taken to be faster than the step. One calculator jumped between all these structures, which is the likely cause of any warning on its trajectory's energy.", "known_errors": ["Against 15 barriers of small molecules on Ru, Rh, Ir and NiAl, derived from measurements (three are those of functionals that match molecular beams, one of them RPBE), the mean absolute error was 0.41 eV (46% of the mean size) in rev-vdW-DF2, 0.50 (55%) in r²SCAN+rVV10, 0.35 (39%) in optB88-vdW and 0.16 (18%) in RPBE. On average rev-vdW-DF2 put the 7 from the gas 0.56 eV (77%) too low, the 5 splittings on the surface 0.29 eV (31%) too low and the 3 recombinations 0.28 eV (22%) too high. In rev-vdW-DF2, 29 differences between them of over 0.2 eV (0.87 on average) were 58% off, and 86% had the right sign. So rev-vdW-DF2 missed our pass mark (0.2 eV and 25%, with differences under 50% off and 85% right in sign). RPBE met it. Trends between faces are barely tested. No measured case had a halogen, a precursor or a large ligand, or was on Mo or a silicide.", "A random 162 steps were searched again on PET-MAD alone, about three times as hard and from another seed. In rev-vdW-DF2 its top was over 0.1 eV lower (about 14% of a typical barrier) in 24, and that much higher in 11. Only 10 of the lower ones were converged saddles that lead to the products, and those were at most 0.5 eV lower.", "As a test of the program alone, VASP made r²SCAN+rVV10 single points on the same structures for 1099 steps of smaller fragments without spin. Its barriers differed from our DFT code's by a mean 0.004 eV (0.6% of their mean size), and by at most 0.03."], "outcome": "The top is a saddle that was converged on DFT's forces, with a negative curvature along its mode. DFT relaxations from its two sides gave the structures before and after it. Those could stop at 0.05 eV/Å, so either may be a shelf and no true minimum.", "top_above_the_reactants_eV": {"rev-vdW-DF2": 0.16, "r²SCAN+rVV10": 0.23, "optB88-vdW": 0.15, "RPBE": 0.24, "range": "0.09 eV, 46% of their mean size (0.08 eV without RPBE)"}, "reaction_energy_eV": {"rev-vdW-DF2": -0.67, "r²SCAN+rVV10": -0.78, "optB88-vdW": -0.59, "RPBE": -0.26, "range": "0.52 eV, 90% of their mean size (0.19 eV without RPBE)", "signs": "agree"}, "rates": {"about": "By transition-state theory, at kT/h over the highest in free energy of the top and the two sides, with no tunnelling, diffusion or count of equivalent paths. Where two fragments meet, a constant is per site, and is to be multiplied by both coverages. The adsorbate's atoms vibrate harmonically on a rigid slab, with imaginary modes and those under 50 cm⁻¹ raised to that, which understates the entropy of what is loosely bound.", "°C": [200, 300, 400], "forward": {"rev-vdW-DF2_zero_point_change_to_the_top_eV": -0.01, "rev-vdW-DF2_prefactor_over_the_top_at_300_°C_per_s": "2.2e+12", "log10_rate_constant_per_s": {"rev-vdW-DF2": [10.7, 11.0, 11.2], "r²SCAN+rVV10": [10.0, 10.4, 10.7], "optB88-vdW": [10.8, 11.1, 11.3], "RPBE": [9.9, 10.3, 10.6], "range": [0.9, 0.8, 0.7], "range_without_RPBE": [0.8, 0.7, 0.6]}}, "backward": {"rev-vdW-DF2_zero_point_change_to_the_top_eV": 0.08, "rev-vdW-DF2_prefactor_over_the_top_at_300_°C_per_s": "2.3e+13", "log10_rate_constant_per_s": {"rev-vdW-DF2": [3.6, 5.3, 6.5], "r²SCAN+rVV10": [1.7, 3.8, 5.2], "optB88-vdW": [4.6, 6.1, 7.2], "RPBE": [7.1, 8.3, 9.0], "range": [5.4, 4.5, 3.8], "range_without_RPBE": [2.9, 2.3, 2.0]}}}, "in_rev-vdW-DF2": {"apart": {"cyclo[C(CH3)(SiI2)CHCHCHCH]*": "I to 1 Sc; I to 2 Sc; C to 1 Sc", "cyclo[C(CH3)(SiI)CHCHCHCH]*": "Si to 2 Sc and 1 Si; I to 1 Sc; C to 1 Sc; H to 1 Sc; C to 2 Sc", "I*": "I to 2 Sc"}, "along_the_path": {"before": {"eV_against_the_top_on_the_structures_mesh": -0.1, "parting_Si6–I8_Å": 2.74, "bonded": "I to 1 Sc; I to 2 Sc; C to 1 Sc"}, "top": {"eV_against_the_top_on_the_structures_mesh": 0.0, "parting_Si6–I8_Å": 2.9, "bonded": "I to 1 Sc; I to 2 Sc; C to 1 Sc"}, "after": {"eV_against_the_top_on_the_structures_mesh": -2.78, "parting_Si6–I8_Å": 4.47, "bonded": "Si to 2 Sc and 1 Si; I to 2 Sc (×2); C to 1 Sc (×2)"}}, "at_the_top": {"bonds_to_the_slab_Å": {"I7–Sc(s)": [2.92], "I8–Sc(s)": [3.06, 3.07], "C13–Sc(s)": [2.65]}, "own_bonds_Å": {"C1–C5": 1.55, "C5–Si6": 2.02, "Si6–I7": 2.81, "Si6–I8": 2.9, "C5–C9": 1.49, "C9–C11": 1.36, "C11–C13": 1.45, "C5–C15": 1.48, "C13–C15": 1.38}, "bader_charge_e": -1.05, "bader_charges_e": {"C1": 0.02, "C5": -0.5, "Si6": 0.84, "I7": -0.56, "I8": -0.58, "C9": -0.06, "C11": -0.04, "C13": -0.17, "C15": -0.1}, "work_function_eV": {"clean": 2.93, "with_it": 3.33}, "d_band_centre_of_the_bonded_atoms_when_clean_eV": 1.38, "largest_move_of_a_slab_atom_Å": 0.12, "wavenumbers_cm-1": "53i 22 34 40 59 66 74 80 84 99 118 147 164 209 235 253 317 351 559 584 715 720 768 805 847 880 900 952 1009 1019 1044 1068 1140 1183 1270 1343 1370 1424 1433 1441 1510 2922 2925 2986 3010 3101 3106 3121", "structure_Å": "C1 0.00 0.00 5.49; H2 -0.28 0.69 6.30; H3 -0.16 -1.03 5.85; H4 1.07 0.13 5.28; C5 -0.86 0.25 4.23; Si6 -0.57 2.23 3.96; I7 2.01 2.02 2.88; I8 -2.99 3.08 2.59; C9 -2.32 0.05 4.42; H10 -2.91 0.56 5.18; C11 -2.78 -0.85 3.50; H12 -3.82 -1.18 3.38; C13 -1.66 -1.32 2.71; H14 -1.69 -2.20 2.05; C15 -0.52 -0.67 3.11; H16 0.50 -0.86 2.78; Sc(s) 1.24 1.70 0.08; Sc(s) -1.75 4.35 0.09; Sc(s) -4.14 1.73 0.09; Sc(s) -1.25 -0.96 0.12"}}, "notes": ["Past the top further bonds part, to give cyclo[C(CH3)(Si)CHCHCHCH]* + 2 I*, so the path doesn't end at the equation's products, and any backward rate follows only from detailed balance."], "doubts": ["Some of these results are doubtful; see the notes after them."], "notes_on_the_results": {"doubts": ["cyclo[C(CH3)(SiI2)CHCHCHCH]* has a pose 0.57 eV lower in rev-vdW-DF2 that counts as broken, though its Si–I distance is only 3.36 Å, so its energy depends on where a bond is taken to end."]}, "run_times": ["a search for a fragment's poses with the learned potential PET-MAD (80 atoms): 881 s on 16 vCPUs (AMD EPYC).", "a search for a step's saddles with the learned potential PET-MAD (80 atoms): 1,291 s on 16 vCPUs (AMD EPYC).", "rev-vdW-DF2 search for a saddle and its ends in our DFT code, with the learned potential PET-MAD choosing the steps, 2 runs (80 atoms): 778 to 963 s each on 16 vCPUs (AMD EPYC, Intel Xeon).", "rev-vdW-DF2 relaxation of a slab in our DFT code (64 atoms): 66 s on 16 vCPUs (Intel Xeon).", "rev-vdW-DF2 single point on a slab in our DFT code, with a search for lower electronic states, 3 runs (64 to 80 atoms): 44 to 457 s each on 16 vCPUs (AMD EPYC, Intel Xeon).", "r²SCAN+rVV10 single point on a slab in our DFT code, with a search for lower electronic states, 2 runs (64 to 80 atoms): 309 to 418 s each on 16 vCPUs (Intel Xeon).", "optB88-vdW single point on a slab in our DFT code, with a search for lower electronic states, 2 runs (64 to 80 atoms): 57 to 191 s each on 16 vCPUs (Intel Xeon).", "RPBE single point on a slab in our DFT code, with a search for lower electronic states, 2 runs (64 to 80 atoms): 38 to 44 s each on 16 vCPUs (AMD EPYC).", "searches for saddles and their ends with a learned potential, and not DFT (80 atoms): 17 s on one shared H100.", "rev-vdW-DF2 force constants of an adsorbate by finite differences in our DFT code, 3 runs (80 atoms): 676 to 905 s each on 16 vCPUs (AMD EPYC)."]}